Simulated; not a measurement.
{"formula": "Mg2Ir2Zn", "space_group": "Immm", "property": "Mössbauer parameters", "of": {"nucleus": "193Ir"}, "method": {"name": "r²SCAN", "program": "dft", "known_error": "These runs use the DFT code's usual PAW data, as the ground state did."}, "notes": ["The hyperfine field rests on the calculated magnetic order, leaves out its orbital and dipolar parts, which can be as large, and isn't given as a value. It has hardly been tested at this nucleus, and may be several times off.", "Spin–orbit coupling is left out, which can move the gradients at and beside Ir. In our tests it moved some heavy elements' by next to nothing, and Bi's in Bi₂Se₃ by over half.", "The gradients are those of the magnetic state, whose order, uneven filling of the orbitals or slight distortion can give a site a gradient or an asymmetry that the structure's symmetry forbids."], "caution": "The crystal's structure or ground state is in some doubt; see the notes after the results.", "values": {"sites": {"Ir": {"isomer_shift_mm_per_s": 1.31, "quadrupole_splitting_mm_per_s": -4.67, "Vzz_1e21_V_per_m2": -28.5, "asymmetry": 0.61, "Vzz_axis": "along b (towards a neighbouring Ir)", "contact_hyperfine_field_T": null}}}, "structure": {"cell": {"a": 4.111, "b": 5.311, "c": 7.735}, "sites": [["Mg", "4i", 0, 0, 0.3035], ["Ir", "4g", 0, 0.2677, 0], ["Zn", "2b", 0, 0.5, 0.5]], "relaxed_in": "r²SCAN", "starting_structure": "a calculated one from the Alexandria database"}, "ground_state": {"method": "r²SCAN", "program": "dft", "energy_above_hull_meV_per_atom": 75, "magnetic_order": "antiferromagnetic", "kind_of_order_is_decided_in_this_method": false}, "notes_on_the_results": {"notes": ["The parameters are for atoms at rest. Velocities are for the γ ray of 73 keV. The splitting has the sign of eQVzz, for the ground level's tabulated quadrupole moment Q of +751 mb (Stone, IAEA, INDC(NDS)-0833, 2021).", "At Ir the calculation gives a contact hyperfine field of size 3.9 T.", "By Löwdin's projections in the DFT code, Ir's d orbitals hold 8.50 electrons, and dxy + dx²−y² − (dxz + dyz)/2 − dz² is +0.41, with z along the axis of Vzz. These counts move charge from anions to cations, so they compare only between sites with like neighbours, and to about 0.03 electron. A positive imbalance makes Vzz more positive, but uneven p orbitals, which aren't counted, often outweigh it.", "The isomer shift is against Ir metal, from the density at the nucleus by a straight line that is fitted to the measured shifts of 7 sites. So few sites make the known error itself unsure, and five of them are complex ions, which we calculated in salts of our own choice.", "The remaining notes are on the crystal's structure and ground state.", "The magnetic order is undecided, since the lowest states are too close to rank with confidence. DFT often gives a metal weak moments that the real one lacks, so this one's may not be real.", "The moments vanish in a run with spin–orbit coupling, so the magnetic order that is given may exist only without it."]}, "run_times": {"this_property": ["r²SCAN single point with electric field gradients (10 atoms, 2,340 k-points, spin-polarised): 3.4 min on 16 vCPUs (Intel Xeon).", "r²SCAN single point with electric field gradients on a coarser k-mesh as a check (10 atoms, 1,056 k-points, spin-polarised): 65 s on 16 vCPUs (Intel Xeon).", "r²SCAN single point (10 atoms, 576 k-points, spin-polarised): 44 s on 16 vCPUs (Intel Xeon).", "Together these used 84 vCPU-minutes."]}}